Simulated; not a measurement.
{"formula": "Pd5CuBi2", "space_group": "Pmma", "property": "relaxed structure and formation energy", "method": {"name": "r²SCAN", "program": "dft", "known_error": "On compounds other than oxides and halides in our tests, it missed measured formation enthalpies by 0.06 eV per atom and volumes by 1.6% on average. Its competing phases and elements may have used any of our builds. Put on one zero, their energies agreed within 0.13 meV per atom in nine of ten, but about one magnetic run in fifty ended in another state."}, "notes": ["A learned potential took the relaxation's first steps, and DFT finished it. No distortion of lower symmetry was looked for, except any that an order of spins or orbitals brings, so the crystal may be unstable against one.", "The values with spin–orbit coupling rest on a further run, with no atom moved. All the others leave it out. In our tests on four compounds of Pb, formation energies lay 0.12 eV per atom below measured enthalpies on average without the coupling, and 0.03 below with it.", "The hull is built from a list of measured and predicted phases of these elements, in the same method. Most of those were relaxed by a learned potential and then loosely by DFT, which in a few left the potential's cell as it was.", "In our tests the cohesive energies of 22 transition metals missed by 0.4 eV per atom on average, and a compound carries its elements' errors in proportion.", "Without spin–orbit coupling, which lowers free atoms of Tl, Pb, Bi and Po, the cohesive energy is too high.", "The states at the Fermi level are averaged over about 0.1 eV.", "A label such as Pd1 counts that element's sites, in the structure's order.", "The formation energy is relative to fcc Pd (ferromagnetic in r²SCAN, unlike the real metal; the moments lower that metal by about 10 meV per Pd atom), fcc Cu and rhombohedral Bi.", "Our list of phases has no other structure of this formula, so none was compared."], "values": {"formation_energy_eV_per_atom": -0.184, "energy_above_hull_meV_per_atom": 49, "cohesive_energy_eV_per_atom": 3.8, "band_gap_eV": 0.0, "states_at_fermi_level_per_eV_per_atom": 0.49, "unenhanced_sommerfeld_coefficient_mJ_per_K2_per_mol_of_atoms": 1.15, "density_g_per_cm3": 12.33, "volume_Å3_per_atom": 17.06, "magnetic_order": "none", "formation_energy_with_spin_orbit_eV_per_atom": -0.125, "band_gap_with_spin_orbit_eV": 0.0, "states_at_fermi_level_with_spin_orbit_per_eV_per_atom": 0.52, "dimensions_of_bonding": 3, "is_polar": false, "nearest_neighbours_Å": {"Pd–Bi": 2.83, "Pd–Cu": 2.84, "Pd–Pd": 2.86}, "neighbours": {"Pd1": "8 Pd (2 at 2.86, 4 at 2.87 and 2 at 2.91 Å) and 4 Bi (2 at 2.95 and 2 at 2.97 Å) [anticuboctahedron]", "Pd2": "4 Bi (2 at 2.83 and 2 at 2.89 Å), 2 Cu at 2.85 Å and 6 Pd at 2.87 to 3.03 Å [cuboctahedron]", "Pd3": "4 Bi (1 at 2.83 and 3 at 2.87 Å), 2 Cu at 2.84 Å and 6 Pd at 2.86 to 3.02 Å [anticuboctahedron]", "Cu": "8 Pd (4 at 2.84 and 4 at 2.85 Å) and 4 Bi (2 at 2.95 and 2 at 2.97 Å) [cuboctahedron]", "Bi1": "10 Pd (4 at 2.87, 4 at 2.89 and 2 at 2.97 Å) and 2 Cu at 2.95 Å [cuboctahedron]", "Bi2": "10 Pd (6 at 2.83, 2 at 2.87 and 2 at 2.95 Å) and 2 Cu at 2.97 Å [anticuboctahedron]"}, "lowest_mixture_of_other_formulas": [{"formula": "Pd5Bi2", "space_group": "C2/m", "share_of_atoms": 0.778, "formation_energy_eV_per_atom": -0.256, "structure_is_from": "the Materials Project"}, {"formula": "PdCu3", "space_group": "P4/mmm", "share_of_atoms": 0.167, "formation_energy_eV_per_atom": -0.102, "structure_is_from": "the Materials Project"}, {"formula": "PdBi", "space_group": "P6_3/mmc", "share_of_atoms": 0.056, "formation_energy_eV_per_atom": -0.298, "structure_is_from": "the Materials Project"}], "energy_above_that_mixture_meV_per_atom": 49}, "structure": {"cell": {"a": 9.408, "b": 5.904, "c": 4.914}, "sites": [["Pd", "2e", 0.25, 0, 0.1296], ["Pd", "4g", 0, 0.2564, 0], ["Pd", "4k", 0.25, 0.256, 0.636], ["Cu", "2d", 0, 0.5, 0.5], ["Bi", "2c", 0, 0, 0.5], ["Bi", "2f", 0.25, 0.5, 0.1309]], "relaxed_in": "r²SCAN", "before_relaxation": {"source": "a calculated one, made by putting other elements into a structure from the Materials Project or the Crystallography Open Database and relaxing it with the learned potential PET-OMat", "space_group": "Pmma", "cell": {"a": 9.551, "b": 5.917, "c": 4.96}, "sites": [["Pd", "2e", 0.25, 0, 0.1302], ["Pd", "4g", 0, 0.2572, 0], ["Pd", "4k", 0.25, 0.2547, 0.639], ["Cu", "2d", 0, 0.5, 0.5], ["Bi", "2c", 0, 0, 0.5], ["Bi", "2f", 0.25, 0.5, 0.1329]]}}, "notes_on_the_results": {"notes": ["No lower state came from starting with parallel spins."]}, "run_times": {"relaxation_and_ground_state": ["r²SCAN single point, 2 runs (16 atoms): 19 s (36 k-points, spin-polarised) and 20 s (120 k-points, light settings) on 4 vCPUs (Intel Xeon).", "r²SCAN single point, 3 runs (16 atoms): from 12 s (336 k-points) to 16 s (120 k-points, spin-polarised, light settings) on 16 vCPUs (Intel Xeon), summing to 40 s.", "r²SCAN relaxation, 2 runs (16 atoms): 22 s (144 k-points, 9 steps) and 54 s (336 k-points, 6 steps) on 16 vCPUs (Intel Xeon).", "r²SCAN single point with band energies (16 atoms, 180 k-points, bands at 165 k-points): 33 s on 16 vCPUs (Intel Xeon).", "r²SCAN single point with density of states (16 atoms, 90 k-points, 720-point k-mesh for the density of states): 43 s on 16 vCPUs (Intel Xeon).", "r²SCAN+SOC single point with density of states (16 atoms, 90 k-points, 720-point k-mesh for the density of states): 48 s on 16 vCPUs (AMD EPYC).", "Together these used 67 vCPU-minutes."]}}